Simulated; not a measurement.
{"formula": "LaTa3O9", "space_group": "Pnma", "property": "point defect", "of": {"defect": "Mn on Ta's site", "site": ["Ta", "4a", 0, 0, 0]}, "method": {"name": "r²SCAN supercell at one k-point, searched from several starting structures in PBEsol, corrected for its size, and set against HSE06's band edges", "program": "VASP 6.6.1, with our DFT code for the band edges and the permittivity, and pydefect 0.10.1 for the correction", "known_error": "Twenty-nine levels of Ti to Cu, nearly all in tetrahedral semiconductors, were 0.2 eV from measured ones on average, but both in gaps of over 3.5 eV were 0.8 too high; formation energies were 0.5 eV off for Schottky and Frenkel pairs, nearly all in halides, and a like calculation of neutral oxygen vacancies was 0.8 eV off."}, "notes": ["Charges from +2 to −4 were calculated, in a supercell of 104 atoms whose images lie 10.1 Å apart. There, at one mean-value k-point, away from Γ, VASP relaxed 42 defect structures with PBEsol, and then, with r²SCAN, the best at each charge that the defect held. A relaxation stops, often at its first step in the second functional, once it is predicted to gain under 4 meV more in the first or 8 meV in the second, and that gain is counted. One that runs out of steps may have up to 50 meV left. The size correction (after Kumagai and Oba) uses a static permittivity taken as 30 to over 200 by axis. In our DFT code's perturbation theory with r²SCAN a polar vibration is too near zero in frequency to fix the permittivity, and that vibration is taken as real and very soft. Of two sites it is on the one that is lowest at a charge of +2, by 0.65 eV in PBEsol. Its other charges were started only there, and on another site its levels may differ.", "Only the nearest neighbours are listed, so longer bonds may be left out. In such a compound of Ta, HSE06's gap may be too wide as well as too narrow, and the levels' depths err with it. The edges' error also passes into the formation energies of charged states, and of those with a shallow or localised carrier.", "The remaining notes are on the crystal's structure and ground state.", "In a wide-gap oxide of Ti, V, Nb, Ta, Mo or W, the gap in r²SCAN is typically 0 to 15% below the measured edge of absorption, by our tests."], "caution": "Some of these results are doubtful; see the notes after them.", "values": {"host_band_gap_eV": 4.29, "stable_charges": [0, -1, -2, -3], "further_charges_may_be_stable": true, "transition_levels": [{"charges": "0/-1", "above_valence_band_eV": 0.6, "below_conduction_band_eV": 3.69}, {"charges": "-1/-2", "above_valence_band_eV": 2.76, "below_conduction_band_eV": 1.54}, {"charges": "-2/-3", "above_valence_band_eV": 3.59, "below_conduction_band_eV": 0.7}], "formation_energy_with_fermi_level_at_valence_band_top_eV": {"0": 1.71, "-1": 2.31, "-2": 5.07, "-3": 8.66}, "formation_energy_with_fermi_level_in_mid_gap_eV": 0.16, "growth_for_these_energies": {"favours_the_defect": "most", "chemical_potentials_from_elements_at_0_K_eV": {"Mn": -3.83, "Ta": -8.21}, "in_equilibrium_with": ["O₂ gas at 1000 K and 1 bar", "solid LaTaO₄ from the Materials Project", "solid MnO₂ from the Materials Project"]}, "unpaired_electrons": {"0": 2, "-1": 3, "-2": 4, "-3": 5}, "capture_of_a_carrier": {"charge_before": -2, "captures": "hole", "zero_phonon_line_eV": 2.76, "relaxation_energy_eV": 1.04, "mean_phonon_energy_meV": 73, "huang_rhys_factor": 14.3, "classical_barrier_to_nonradiative_capture_eV": 0.71, "emission_peak_if_radiative_eV": 1.71, "emission_width_at_300_K_eV": 0.69}}, "structure": {"cell": {"a": 6.589, "b": 7.685, "c": 12.528}, "sites": [["La", "4c", 0.0486, 0.25, 0.5231], ["Ta", "4a", 0, 0, 0], ["Ta", "8d", 0.2188, 0.0022, 0.2836], ["O", "4c", 0.1918, 0.25, 0.3186], ["O", "4c", 0.2938, 0.25, 0.7959], ["O", "4c", 0.4364, 0.25, 0.5204], ["O", "8d", 0.0271, 0.0327, 0.1565], ["O", "8d", 0.0899, 0.017, 0.6657], ["O", "8d", 0.2165, 0.5278, 0.4568]], "relaxed_in": "r²SCAN", "starting_structure": "a measured one from the Crystallography Open Database"}, "ground_state": {"method": "r²SCAN", "program": "our DFT code", "energy_above_hull_meV_per_atom": 0, "magnetic_order": "none"}, "notes_on_the_results": {"notes": ["Aligned by the mean electrostatic potential, HSE06's valence-band top lies 0.69 eV below r²SCAN's, and its conduction-band bottom 0.33 eV above r²SCAN's, whose gap is 3.28 eV with the supercell's settings. These values leave out spin–orbit coupling, which narrows the ground state's gap by 0.03 eV. Unless it is said below, a deep level stays put while those edges move, so its depth changes by that edge's shift.", "At a charge of +2, it has 6 O at 1.67 to 2.14 Å, where Ta had 6 O at 1.96 to 1.98 Å. At a charge of 0, with two unpaired electrons and 80% of the atoms' spin on one Mn, it has 6 O at 1.77 to 2.02 Å, where Ta had 6 O at 1.96 to 1.98 Å. At a charge of −1, with three unpaired electrons and 96% of the atoms' spin on one Mn, it has 6 O at 1.89 to 1.93 Å, where Ta had 6 O at 1.96 to 1.98 Å. At a charge of −2, with four unpaired electrons and 94% of the atoms' spin on one Mn, it has 6 O at 1.89 to 2.08 Å, where Ta had 6 O at 1.96 to 1.98 Å. At a charge of −3, with five unpaired electrons and 92% of the atoms' spin on one Mn, it has 6 O at 2.06 to 2.12 Å, where Ta had 6 O at 1.96 to 1.98 Å.", "At a charge of −2 the defect can capture a hole from the valence-band top, which frees 2.76 eV. The atoms then move, by 2.1 amu^½ Å in mass-weighted distance, and give 1.04 eV to phonons, so the emission peaks at 1.71 eV. Of that relaxation, 0.29 eV is the correction for the cell's size, mostly for the ions' polarisation beyond it. The motion and its forces are only those within the cell. By the forces that set off that motion, the phonons' mean energy is 73 meV, and so the Huang–Rhys factor is 14. That makes the band 0.65 eV wide at half its height in the cold, and 0.69 eV at 300 K. The two states' parabolas cross 0.71 eV up, which is the classical barrier to capture without light. Any error in HSE06's gap passes into these energies. Stiff modes rule the phonons' mean energy, so the Huang–Rhys factor is a lower bound. This isn't the light of a transition within Mn's own d or f shells, which wasn't calculated. The hole is taken from its band's edge, though by this method it first traps itself in this crystal, by 0.54 eV, which would lower the zero-phonon line by as much. In our tests in GaN, this method's emission peaks were 0.15 to 0.9 eV too low.", "Where Mn has a partly filled d or f shell, its levels are less sure, since r²SCAN misplaces such a shell. At a charge of +2 a state with two unpaired electrons lay lowest in PBEsol, but had some of its charge in a band. So the one that was kept, with no unpaired electrons, may be an excited state, and that charge more stable than it seems.", "These further numbers aren't settled. A state at a charge of +1 isn't counted, since some of the charge is in a band. If it is counted, then by r²SCAN's own states, at +2, +1, 0, −1, −2, −3 and −4, the metastable (+2/+1) lies 0.66 eV above the valence-band top. A carrier in a wide orbital is counted from its band edge there, and moves with it from r²SCAN to HSE06. The energy of so spread a hole depends on the cell. At its one k-point, the perfect crystal's highest filled level lies 0.11 eV below the valence-band top.", "At a charge of +2, but for the move of the valence-band top to HSE06's, holes are bound hardly more deeply than in the perfect crystal, if at all, and may lie on the host. So that charge isn't counted. Whether a charge more positive than 0 is stable isn't known, since that turns on an energy that this method can't give.", "These numbers aren't settled, and are only for information. With the Fermi level at the valence-band top, the formation energy came out at 1.14 eV at a charge of +2. Counted from the valence-band top, the runs put the level (+2/0) at 0.29 eV.", "With the Fermi level at the valence-band top, the formation energy is 15.10 eV at a charge of −4. By these runs that charge is never stable, and in a larger cell the defect may not keep it.", "O₂ is taken as no richer than at 1000 K and 1 bar, and all else is at 0 K. Elemental Mn is taken as antiferromagnetic, body-centred cubic δ-Mn. That came out below α-Mn, the real form at room temperature, in the collinear magnetic orders that we calculated. With the Fermi level less than 1.98 eV below the conduction-band bottom its energy is below zero, so it would form until it had pushed the Fermi level back.", "Another form of this crystal is 4 meV per atom lower, so this one may be unstable to a distortion that this supercell can't hold."]}, "run_times": {"this_property": ["Our DFT code, r²SCAN single point (52 atoms, 18 k-points): 13 s on 16 vCPUs (AMD EPYC).", "Our DFT code, HSE06 single point (52 atoms, 8 k-points): 3.9 min on 16 vCPUs (AMD EPYC).", "Our DFT code, r²SCAN single point with band energies (52 atoms, 32 k-points, bands at 4 k-points): 14 s on 16 vCPUs (AMD EPYC).", "Our DFT code, r²SCAN DFPT Γ-point phonons, permittivity and Born charges with their ground state (52 atoms, 18 k-points, further k-points of its own for the field's response): 5.3 min on 16 vCPUs (AMD EPYC).", "Our DFT code, r²SCAN DFPT Γ-point phonons with their ground state (52 atoms, 72 k-points): 11 min on 16 vCPUs (AMD EPYC).", "pydefect, finite-size charge corrections, 45 runs: 2 to 5 s each on 4 vCPUs, summing to 2.7 min.", "Its runs, timed or not, include those on the perfect crystal, and any on an element, but not those behind its hull of competing phases."]}}